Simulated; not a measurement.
{"formula": "Ca6ZrSe8", "space_group": "Fm-3m", "property": "surface energy and band edges", "of": {"face": "(2 1 0)", "terminations": ["Se, with Ca4Se2 at 0.09 Å beneath it as cut", "Se, with Ca2ZrSe2 at 0.18 Å beneath it as cut"]}, "method": {"name": "r²SCAN+rVV10 on a slab, with HSE06 for the band edges that are marked so", "program": "dft", "known_error": "In our tests on ten faces, ionisation energies were on average 0.4 eV off in HSE06 and 0.8 in r²SCAN, and up to 1.1 and 1.7 too low (MgO), and seven faces' affinities 0.3 and 0.4 eV off on average, and up to 0.9 and 1.2; the surface energy is untested."}, "notes": ["The band edges are the crystal's own, and leave out the face's states in the gap, which either side may hold.", "The cut breaks 11.7 Ca–Se (2.93 to 2.94 Å) and 2.0 Zr–Se (2.73 Å) bonds per nm², for the two new faces together.", "The slab's two sides differ, so its energy and stress are their means, and any pair of numbers is in the order of the terminations.", "The slab is bare and stoichiometric. A learned potential (PET-OMat) chose its cut and starting positions, from which r²SCAN+rVV10 relaxed it, with its middle held. A reconstruction may have been missed.", "The remaining notes are on the crystal's structure and ground state.", "The gap in r²SCAN+rVV10 is typically 20 to 30% too narrow, by our tests."], "structure": {"cell": {"a": 11.72}, "sites": [["Ca", "24d", 0, 0.25, 0.25], ["Zr", "4a", 0, 0, 0], ["Se", "8c", 0.25, 0.25, 0.25], ["Se", "24e", 0.2331, 0, 0]], "relaxed_in": "r²SCAN+rVV10", "starting_structure": "a calculated one, made by putting other elements into a structure from the Materials Project or the Crystallography Open Database and relaxing it with the learned potential PET-OMat", "slab": {"atoms": 90, "thickness_A": 15.7, "surface_cell": {"a": 11.72, "b": 14.35, "gamma": 114.1}}}, "values": {"mean_surface_energy_J_per_m2": 0.79, "ionisation_energy_eV": [5.08, 5.53], "electron_affinity_eV": [3.1, 3.55], "ionisation_energy_hse06_eV": [5.34, 5.79], "electron_affinity_hse06_eV": [2.84, 3.29], "filled_surface_states_above_valence_top_eV": 0.55, "mean_tensile_surface_stress_averaged_over_directions_N_per_m": 0.3, "outer_atoms_move_out_from_slab_middle_A": [{"Se": 0.02}, {"Se": 0.12}]}, "ground_state": {"method": "r²SCAN+rVV10", "program": "dft", "energy_above_hull_meV_per_atom": 12, "magnetic_order": "none"}, "notes_on_the_results": {"notes": ["Another cut of this face gives 0.75 J/m², as the mean of its two sides."]}, "run_times": {"this_property": ["The learned potential PET-OMat, first guess at the structure, which DFT may not use (15 atoms): 9 s on 4 vCPUs (AMD EPYC).", "The learned potential PET-OMat, screening and relaxations of candidate slabs, 4 runs (at most 128 atoms): from 68 s (1 face) to 2.1 min (7 faces) on 16 vCPUs, summing to 6.5 min.", "r²SCAN+rVV10 single point, 18 runs: from 12 s (45 atoms, 9 k-points, cell with vacuum) to 5.9 min (75 atoms, 28 k-points, cell with vacuum) on 16 vCPUs, summing to 25 min.", "r²SCAN+rVV10 single point, 6 runs: from 13 s (15 atoms, 36 k-points) to 42 s (30 atoms, 9 k-points, cell with vacuum) on 4 vCPUs (Intel Xeon), summing to 3.0 min.", "r²SCAN+rVV10 relaxation in a fixed cell, 8 runs (4 k-points, cell with vacuum): from 17 s (30 atoms, 4 steps) to 2.5 min (90 atoms, 6 steps) on 16 vCPUs, summing to 7.4 min.", "r²SCAN+rVV10 single point with band energies, 4 runs (cell with vacuum): from 31 s (45 atoms, 9 k-points, bands at 10 k-points) to 5.0 min (90 atoms, 4 k-points, bands at 10 k-points) on 16 vCPUs, summing to 11 min.", "r²SCAN+rVV10 single point with band energies, 2 runs (15 atoms, bands at 1 k-point): 8 s (3×3×3 k-mesh) and 12 s (16 k-points) on 4 vCPUs (Intel Xeon).", "HSE06 single point, 5 runs: from 21 s (15 atoms, 3×3×3 k-mesh) to 3.3 min (60 atoms, 2 k-points, cell with vacuum) on 16 vCPUs, summing to 8.3 min.", "Together these used 16 vCPU-hours.", "These runs were for 6 cuts of its faces together."]}}